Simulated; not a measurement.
{"formula": "RbCu2Br3", "space_group": "Cmcm", "property": "dielectric response", "method": {"name": "r²SCAN perturbation theory for the field, and r²SCAN+rVV10 finite displacements for the vibrations, at 0 K", "program": "dft"}, "notes": ["Our six compounds of Cu had electronic permittivities 15 to 38% too high.", "The indices and the reflectance, at normal incidence, hold well below the gap and above the vibrations, and the polarisability is by Clausius and Mossotti's relation. A single permittivity is a mean over directions, and the single index and the reflectance follow from the mean electronic permittivity. The principal indices are listed lowest first, and the birefringence is their spread.", "Tensors have x along a and y in the plane of a and b, and a Born tensor is that of the atom at its site's listed position, with a row for each direction of the field. An element's sites are numbered in the structure's order.", "The listed frequencies are harmonic, at Γ and transverse, with each degenerate set given once. Stability away from Γ wasn't calculated.", "The remaining notes are on the crystal's structure and ground state.", "r²SCAN binds monovalent Cu in halides too weakly against divalent Cu and the metal, by 0.3 to 0.5 eV for each Cu atom in our tests against measurement. So it makes the real CuCl, CuBr and CuI unstable, and halides with less Cu too stable.", "r²SCAN+rVV10 puts Cu's and Ag's filled d levels too high, so such a compound's gap is typically 1 to 2 eV too narrow, and can close."], "caution": "Some of these results are doubtful; see the notes after them.", "structure": {"cell": {"a": 10.051, "b": 12.448, "c": 5.197}, "sites": [["Rb", "4c", 0, 0.1964, 0.25], ["Cu", "8e", 0.3294, 0, 0], ["Br", "4c", 0, 0.6115, 0.25], ["Br", "8g", 0.2089, 0.8691, 0.25]], "relaxed_in": "r²SCAN+rVV10", "starting_structure": "a calculated one from the Materials Project"}, "values": {"static_permittivity": null, "electronic_permittivity": 3.59, "ionic_permittivity": null, "refractive_index": 1.89, "principal_refractive_indices": [1.866, 1.887, 1.931], "birefringence": 0.065, "reflectance_below_the_gap": 0.096, "electronic_polarisability_Å3_per_formula_unit": 18.0, "static_permittivity_tensor": null, "electronic_permittivity_tensor": [[3.56, 0, 0], [0, 3.48, 0], [0, 0, 3.73]], "born_charges_e": [{"site": "Rb", "mean": 1.33, "tensor": [[1.39, 0, 0], [0, 1.3, 0], [0, 0, 1.32]]}, {"site": "Cu", "mean": 0.91, "tensor": [[1.0, 0, 0], [0, 0.82, -0.12], [0, -0.05, 0.91]]}, {"site": "Br1", "mean": -1.08, "tensor": [[-1.2, 0, 0], [0, -0.98, 0], [0, 0, -1.07]]}, {"site": "Br2", "mean": -1.04, "tensor": [[-1.09, -0.4, 0], [-0.31, -0.99, 0], [0, 0, -1.03]]}], "infrared_active_frequencies_cm-1": [13, 43, 44, 62, 74, 76, 90, 94, 138, 142, 153, 175, 216], "permittivity_that_each_adds": null, "other_optical_frequencies_cm-1": [27, 31, 36, 47, 49, 58, 62, 65, 72, 74, 74, 92, 124, 129, 137, 140, 148, 152, 181, 217], "highest_polar_longitudinal_frequency_cm-1": 222}, "ground_state": {"method": "r²SCAN+rVV10", "program": "dft", "energy_above_hull_meV_per_atom": 5, "magnetic_order": "none"}, "notes_on_the_results": {"notes": ["The static permittivity is too unsure to count as a result. A polar vibration, at 13 cm⁻¹, is too near zero to tell whether the crystal would distort, since for such a vibration a real frequency under 20 cm⁻¹ can't be told from an imaginary one. As calculated, the static permittivity would be 7.12 along a, 7.65 along b and 40.6 along c, with a mean of 18.4. The polar vibrations' mean frequency, weighted by what each adds and taken over inverse squares, is only roughly 15 cm⁻¹.", "The lowest optical vibration's kinetic energy is 82% Cu and 14% Br, and the highest one's 56% Cu and 44% Br.", "The structure's symmetry forbids piezoelectricity."], "on_the_method": {"known_error": "In our tests against measurements, in r²SCAN, electronic permittivities under 5, in transition metals' compounds, were typically 10% off (4 crystals)."}}, "run_times": {"this_property": ["r²SCAN+rVV10 finite-difference Γ-point phonons with their ground state (12 atoms, 54 k-points): 46 s on 16 vCPUs (AMD EPYC).", "r²SCAN DFPT permittivity and Born charges with their ground state (12 atoms, 54 k-points, further k-points of its own for the field's response): 40 s on 16 vCPUs (Intel Xeon).", "Together these used 23 vCPU-minutes."]}}